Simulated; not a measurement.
{"series": "Selective deposition: each precursor on bare Ge(100), with buckled dimers (p(2×2))", "what_changes": "the precursor", "about": "These values are gathered from the members' own records, and the series may have further members that aren't given here. A pair of members is compared in the methods that have both. The methods disagree on it if two put it in opposite orders, each by more than any stated margin, and it's otherwise too close to tell if one is within that margin. Signs are counted likewise. A percentage is null where the mean size is within the margin. Agreement between methods doesn't show that they're right.", "quantities": [{"quantity": "the whole molecule's adsorption energy, in eV", "methods_and_checks": ["Plane-wave PAW DFT on slabs in the DFT code. Learned potentials proposed the structures, r²SCAN+rVV10 converged them, and any other method is a single point on those. Energies have no zero-point terms. The fastest of the searched reactions is taken for each member, by transition-state theory at 250 °C and 10 Pa, so its sort can change along the series. No rate can exceed the gas's collisions with a site. A star marks what is bound to the surface, and an amorphous face is one small patch, whose sites may not be typical. A product can fall back until its by-product leaves, or until a further step uses it up, which is assumed to take a second. An H atom that splits off an arriving molecule on a metal is assumed not to return. This method's transition states missed our check against measurements: r²SCAN+rVV10 put 18 of 19, mostly of small molecules on silicon and metals, lower against the gas than experiments do, and was off by 0.38 eV on average (76% of their mean size, or 3.7 decades in a rate at 250 °C), and rev-vdW-DF2 by 0.30 eV (59%). A second check judged r²SCAN+rVV10's mean errors by pass marks that we fixed beforehand. Its measurements are mostly of small molecules, and its desorptions mostly of weakly bound ones, near 200 K. The 55 free-energy barriers to desorption from metals were 22% off, mostly too high, which passes, but is no better than guessing one value for all (rev-vdW-DF2 was 30% off, mostly too low, and misses). Without Au and Ag r²SCAN+rVV10's error is 32%, which would miss. The 31 on bare oxides and graphite were 18% off, which passes (rev-vdW-DF2 was 29% off, and misses). The 20 prefactors of desorption were 1.5 decades off, mostly too high, which only just passes, but is no better than guessing one value for all. The 16 free-energy barriers to a first reaction on metals were 26% off, mostly too low, which misses (rev-vdW-DF2 was 26% off, mostly too low, and misses). The 14 free-energy barriers to a layer's decomposition on metals were 51% off, mostly too high, which misses, and is no better than guessing one value for all (rev-vdW-DF2 was 50% off, and misses). The worst was four times too high, in a perfect layer that left its fragments no free site, and 3 more layers gave no value. The 10 chances that a precursor reacts at a collision were 4.2 decades off, too high in 8, which misses, and is no better than guessing one value for all (rev-vdW-DF2 was 4.0 decades off, too high in 8, and misses). About half of those references are our estimates from the dose that saturates a face, whereas the calculation is for its best site. The 12 chances that H₂ or CH₄ reacts at a collision with a metal were 1.6 decades off, too high in 12, which passes (rev-vdW-DF2 was 1.0 decades off, too high in 10, and passes). The 43 full layers' densities were 27% off, which misses. On metals the outcome was right for 42 of 43 molecules that react on heating, and 18 of 27 that leave whole, which misses. Another 5 of its slowest cases hadn't ended. No rate was checked for a precursor of Mo, Ru or Hf, on a native oxide, or for any precursor on a layer. These are calculated steps on ideal slabs, and no forecast of whether or where a film grows, even where the methods agree. A rule that we built on such steps called 22 of 50 published cases of selective deposition rightly (44%), where always saying “no selectivity” gets 25."], "members": [{"member": "AsH₃ [arsine]", "note": "Scissions were searched for within a row of dimers. One across the trough between two rows is given only if a pose fell that way, and its top might be lower, as one molecule's was by 0.25 eV.", "r²SCAN+rVV10": -0.82, "rev-vdW-DF2": -0.62, "optB88-vdW": -0.65, "HSE06-D3(BJ)": -0.97}, {"member": "BCl₃ [boron trichloride]", "note": "The bound molecule has a bond far longer than in the gas (B–Cl, by 25%), so it's only loosely called whole. Scissions were searched for within a row of dimers. One across the trough between two rows is given only if a pose fell that way, and its top might be lower, as one molecule's was by 0.25 eV.", "r²SCAN+rVV10": -0.99, "rev-vdW-DF2": -0.79, "optB88-vdW": -0.88, "HSE06-D3(BJ)": -1.07}, {"member": "B₂H₆ [diborane]", "note": "Scissions were searched for within a row of dimers. One across the trough between two rows is given only if a pose fell that way, and its top might be lower, as one molecule's was by 0.25 eV.", "r²SCAN+rVV10": -0.38, "rev-vdW-DF2": -0.32, "optB88-vdW": -0.38, "HSE06-D3(BJ)": -0.46}, {"member": "GeCl₄ [germanium tetrachloride]", "note": "Scissions were searched for within a row of dimers. One across the trough between two rows is given only if a pose fell that way, and its top might be lower, as one molecule's was by 0.25 eV.", "r²SCAN+rVV10": -0.47, "rev-vdW-DF2": -0.42, "optB88-vdW": -0.56, "HSE06-D3(BJ)": -0.66}, {"member": "GeH₄ [germane]", "note": "Scissions were searched for within a row of dimers. One across the trough between two rows is given only if a pose fell that way, and its top might be lower, as one molecule's was by 0.25 eV.", "r²SCAN+rVV10": -0.4, "rev-vdW-DF2": -0.29, "optB88-vdW": -0.35, "HSE06-D3(BJ)": -0.51}, {"member": "Ge₂H₆ [digermane]", "note": "Scissions were searched for within a row of dimers. One across the trough between two rows is given only if a pose fell that way, and its top might be lower, as one molecule's was by 0.25 eV.", "r²SCAN+rVV10": -0.61, "rev-vdW-DF2": -0.5, "optB88-vdW": -0.6, "HSE06-D3(BJ)": -0.8}, {"member": "PCl₃ [phosphorus trichloride]", "note": "Scissions were searched for within a row of dimers. One across the trough between two rows is given only if a pose fell that way, and its top might be lower, as one molecule's was by 0.25 eV.", "r²SCAN+rVV10": -0.95, "rev-vdW-DF2": -0.72, "optB88-vdW": -0.78, "HSE06-D3(BJ)": -1.09}, {"member": "PH₂(tBu) [(tert-butyl)phosphine]", "note": "Scissions were searched for within a row of dimers. One across the trough between two rows is given only if a pose fell that way, and its top might be lower, as one molecule's was by 0.25 eV.", "r²SCAN+rVV10": -1.55, "rev-vdW-DF2": -1.26, "optB88-vdW": -1.35, "HSE06-D3(BJ)": -1.7}, {"member": "PH₃ [phosphine]", "note": "Scissions were searched for within a row of dimers. One across the trough between two rows is given only if a pose fell that way, and its top might be lower, as one molecule's was by 0.25 eV.", "r²SCAN+rVV10": -1.04, "rev-vdW-DF2": -0.82, "optB88-vdW": -0.85, "HSE06-D3(BJ)": -1.13}, {"member": "SiCl₄ [silicon tetrachloride]", "note": "Scissions were searched for within a row of dimers. One across the trough between two rows is given only if a pose fell that way, and its top might be lower, as one molecule's was by 0.25 eV.", "r²SCAN+rVV10": -0.44, "rev-vdW-DF2": -0.39, "optB88-vdW": -0.52, "HSE06-D3(BJ)": -0.63}, {"member": "SiHCl₃ [trichlorosilane]", "note": "Scissions were searched for within a row of dimers. One across the trough between two rows is given only if a pose fell that way, and its top might be lower, as one molecule's was by 0.25 eV.", "r²SCAN+rVV10": -0.48, "rev-vdW-DF2": -0.4, "optB88-vdW": -0.52, "HSE06-D3(BJ)": -0.68}, {"member": "SiH₃Me [methylsilane]", "note": "Scissions were searched for within a row of dimers. One across the trough between two rows is given only if a pose fell that way, and its top might be lower, as one molecule's was by 0.25 eV.", "r²SCAN+rVV10": -0.53, "rev-vdW-DF2": -0.41, "optB88-vdW": -0.48, "HSE06-D3(BJ)": -0.64}, {"member": "SiH₄ [silane]", "note": "Scissions were searched for within a row of dimers. One across the trough between two rows is given only if a pose fell that way, and its top might be lower, as one molecule's was by 0.25 eV.", "r²SCAN+rVV10": -0.37, "rev-vdW-DF2": -0.28, "optB88-vdW": -0.33, "HSE06-D3(BJ)": -0.48}, {"member": "Si₃H₈ [trisilane]", "note": "Scissions were searched for within a row of dimers. One across the trough between two rows is given only if a pose fell that way, and its top might be lower, as one molecule's was by 0.25 eV.", "r²SCAN+rVV10": -0.78, "rev-vdW-DF2": -0.59, "optB88-vdW": -0.68, "HSE06-D3(BJ)": -1.1}]}, {"quantity": "the energy of the fastest reaction's top, from the reactants, in eV", "methods_and_checks": ["Plane-wave PAW DFT on slabs in the DFT code. Learned potentials proposed the structures, r²SCAN+rVV10 converged them, and any other method is a single point on those. Energies have no zero-point terms. The fastest of the searched reactions is taken for each member, by transition-state theory at 250 °C and 10 Pa, so its sort can change along the series. No rate can exceed the gas's collisions with a site. A star marks what is bound to the surface, and an amorphous face is one small patch, whose sites may not be typical. A product can fall back until its by-product leaves, or until a further step uses it up, which is assumed to take a second. An H atom that splits off an arriving molecule on a metal is assumed not to return. This method's transition states missed our check against measurements: r²SCAN+rVV10 put 18 of 19, mostly of small molecules on silicon and metals, lower against the gas than experiments do, and was off by 0.38 eV on average (76% of their mean size, or 3.7 decades in a rate at 250 °C), and rev-vdW-DF2 by 0.30 eV (59%). A second check judged r²SCAN+rVV10's mean errors by pass marks that we fixed beforehand. Its measurements are mostly of small molecules, and its desorptions mostly of weakly bound ones, near 200 K. The 55 free-energy barriers to desorption from metals were 22% off, mostly too high, which passes, but is no better than guessing one value for all (rev-vdW-DF2 was 30% off, mostly too low, and misses). Without Au and Ag r²SCAN+rVV10's error is 32%, which would miss. The 31 on bare oxides and graphite were 18% off, which passes (rev-vdW-DF2 was 29% off, and misses). The 20 prefactors of desorption were 1.5 decades off, mostly too high, which only just passes, but is no better than guessing one value for all. The 16 free-energy barriers to a first reaction on metals were 26% off, mostly too low, which misses (rev-vdW-DF2 was 26% off, mostly too low, and misses). The 14 free-energy barriers to a layer's decomposition on metals were 51% off, mostly too high, which misses, and is no better than guessing one value for all (rev-vdW-DF2 was 50% off, and misses). The worst was four times too high, in a perfect layer that left its fragments no free site, and 3 more layers gave no value. The 10 chances that a precursor reacts at a collision were 4.2 decades off, too high in 8, which misses, and is no better than guessing one value for all (rev-vdW-DF2 was 4.0 decades off, too high in 8, and misses). About half of those references are our estimates from the dose that saturates a face, whereas the calculation is for its best site. The 12 chances that H₂ or CH₄ reacts at a collision with a metal were 1.6 decades off, too high in 12, which passes (rev-vdW-DF2 was 1.0 decades off, too high in 10, and passes). The 43 full layers' densities were 27% off, which misses. On metals the outcome was right for 42 of 43 molecules that react on heating, and 18 of 27 that leave whole, which misses. Another 5 of its slowest cases hadn't ended. No rate was checked for a precursor of Mo, Ru or Hf, on a native oxide, or for any precursor on a layer. These are calculated steps on ideal slabs, and no forecast of whether or where a film grows, even where the methods agree. A rule that we built on such steps called 22 of 50 published cases of selective deposition rightly (44%), where always saying “no selectivity” gets 25."], "members": [{"member": "AsH₃ [arsine]", "note": "AsH₃ → AsH₂* + H*. Scissions were searched for within a row of dimers. One across the trough between two rows is given only if a pose fell that way, and its top might be lower, as one molecule's was by 0.25 eV.", "r²SCAN+rVV10": -0.41, "rev-vdW-DF2": -0.19, "optB88-vdW": -0.18, "HSE06-D3(BJ)": -0.47}, {"member": "BCl₃ [boron trichloride]", "note": "BCl₃ → BCl₂* + Cl*. Another proposed path, which might be lower, came to nothing in DFT. Its saddle is very loose, or another motion's. The bound molecule has a bond far longer than in the gas (B–Cl, by 25%), so it's only loosely called whole. Scissions were searched for within a row of dimers. One across the trough between two rows is given only if a pose fell that way, and its top might be lower, as one molecule's was by 0.25 eV.", "r²SCAN+rVV10": -0.82, "rev-vdW-DF2": -0.71, "optB88-vdW": -0.8, "HSE06-D3(BJ)": -0.97}, {"member": "B₂H₆ [diborane]", "note": "B₂H₆ → B₂H₅* + H*. Scissions were searched for within a row of dimers. One across the trough between two rows is given only if a pose fell that way, and its top might be lower, as one molecule's was by 0.25 eV.", "r²SCAN+rVV10": 0.18, "rev-vdW-DF2": 0.3, "optB88-vdW": 0.32, "HSE06-D3(BJ)": 0.18}, {"member": "GeCl₄ [germanium tetrachloride]", "note": "GeCl₄ → GeCl₃* + Cl*. Scissions were searched for within a row of dimers. One across the trough between two rows is given only if a pose fell that way, and its top might be lower, as one molecule's was by 0.25 eV.", "r²SCAN+rVV10": -0.26, "rev-vdW-DF2": -0.22, "optB88-vdW": -0.33, "HSE06-D3(BJ)": -0.4}, {"member": "GeH₄ [germane]", "note": "GeH₄ → GeH₃* + H*. Another proposed path, which might be lower, came to nothing in DFT. Scissions were searched for within a row of dimers. One across the trough between two rows is given only if a pose fell that way, and its top might be lower, as one molecule's was by 0.25 eV.", "r²SCAN+rVV10": 0.23, "rev-vdW-DF2": 0.3, "optB88-vdW": 0.26, "HSE06-D3(BJ)": 0.23}, {"member": "Ge₂H₆ [digermane]", "note": "Ge₂H₆ → GeH₂(GeH₃)* + H*. Scissions were searched for within a row of dimers. One across the trough between two rows is given only if a pose fell that way, and its top might be lower, as one molecule's was by 0.25 eV.", "r²SCAN+rVV10": -0.16, "rev-vdW-DF2": -0.01, "optB88-vdW": -0.06, "HSE06-D3(BJ)": -0.17}, {"member": "PCl₃ [phosphorus trichloride]", "note": "PCl₃ → PCl₂* + Cl*. Scissions were searched for within a row of dimers. One across the trough between two rows is given only if a pose fell that way, and its top might be lower, as one molecule's was by 0.25 eV.", "r²SCAN+rVV10": -0.57, "rev-vdW-DF2": -0.53, "optB88-vdW": -0.63, "HSE06-D3(BJ)": -0.67}, {"member": "PH₂(tBu) [(tert-butyl)phosphine]", "note": "PH₂(tBu) → PH(tBu)* + H*. Scissions were searched for within a row of dimers. One across the trough between two rows is given only if a pose fell that way, and its top might be lower, as one molecule's was by 0.25 eV.", "r²SCAN+rVV10": -0.66, "rev-vdW-DF2": -0.37, "optB88-vdW": -0.4, "HSE06-D3(BJ)": -0.69}, {"member": "PH₃ [phosphine]", "note": "PH₃ → PH₂* + H*. Scissions were searched for within a row of dimers. One across the trough between two rows is given only if a pose fell that way, and its top might be lower, as one molecule's was by 0.25 eV.", "r²SCAN+rVV10": -0.42, "rev-vdW-DF2": -0.18, "optB88-vdW": -0.16, "HSE06-D3(BJ)": -0.4}, {"member": "SiCl₄ [silicon tetrachloride]", "note": "SiCl₄ → SiCl₃* + Cl*. Another proposed path, which might be lower, came to nothing in DFT. Scissions were searched for within a row of dimers. One across the trough between two rows is given only if a pose fell that way, and its top might be lower, as one molecule's was by 0.25 eV.", "r²SCAN+rVV10": 0.01, "rev-vdW-DF2": 0.06, "optB88-vdW": -0.03, "HSE06-D3(BJ)": -0.15}, {"member": "SiHCl₃ [trichlorosilane]", "note": "SiHCl₃ → SiHCl₂* + Cl*. Scissions were searched for within a row of dimers. One across the trough between two rows is given only if a pose fell that way, and its top might be lower, as one molecule's was by 0.25 eV.", "r²SCAN+rVV10": -0.05, "rev-vdW-DF2": 0.02, "optB88-vdW": -0.07, "HSE06-D3(BJ)": -0.2}, {"member": "SiH₃Me [methylsilane]", "note": "SiH₃Me → SiH₂Me* + H*. Scissions were searched for within a row of dimers. One across the trough between two rows is given only if a pose fell that way, and its top might be lower, as one molecule's was by 0.25 eV.", "r²SCAN+rVV10": 0.09, "rev-vdW-DF2": 0.3, "optB88-vdW": 0.3, "HSE06-D3(BJ)": 0.08}, {"member": "SiH₄ [silane]", "note": "SiH₄ → SiH₃* + H*. Scissions were searched for within a row of dimers. One across the trough between two rows is given only if a pose fell that way, and its top might be lower, as one molecule's was by 0.25 eV.", "r²SCAN+rVV10": 0.19, "rev-vdW-DF2": 0.38, "optB88-vdW": 0.4, "HSE06-D3(BJ)": 0.2}, {"member": "Si₃H₈ [trisilane]", "note": "Si₃H₈ → SiH(SiH₃)₂* + H*. Scissions were searched for within a row of dimers. One across the trough between two rows is given only if a pose fell that way, and its top might be lower, as one molecule's was by 0.25 eV.", "r²SCAN+rVV10": -0.29, "rev-vdW-DF2": -0.09, "optB88-vdW": -0.12, "HSE06-D3(BJ)": -0.44}]}, {"quantity": "the fastest reaction's barrier from the bound molecule, in eV", "methods_and_checks": ["Plane-wave PAW DFT on slabs in the DFT code. Learned potentials proposed the structures, r²SCAN+rVV10 converged them, and any other method is a single point on those. Energies have no zero-point terms. The fastest of the searched reactions is taken for each member, by transition-state theory at 250 °C and 10 Pa, so its sort can change along the series. No rate can exceed the gas's collisions with a site. A star marks what is bound to the surface, and an amorphous face is one small patch, whose sites may not be typical. A product can fall back until its by-product leaves, or until a further step uses it up, which is assumed to take a second. An H atom that splits off an arriving molecule on a metal is assumed not to return. This method's transition states missed our check against measurements: r²SCAN+rVV10 put 18 of 19, mostly of small molecules on silicon and metals, lower against the gas than experiments do, and was off by 0.38 eV on average (76% of their mean size, or 3.7 decades in a rate at 250 °C), and rev-vdW-DF2 by 0.30 eV (59%). A second check judged r²SCAN+rVV10's mean errors by pass marks that we fixed beforehand. Its measurements are mostly of small molecules, and its desorptions mostly of weakly bound ones, near 200 K. The 55 free-energy barriers to desorption from metals were 22% off, mostly too high, which passes, but is no better than guessing one value for all (rev-vdW-DF2 was 30% off, mostly too low, and misses). Without Au and Ag r²SCAN+rVV10's error is 32%, which would miss. The 31 on bare oxides and graphite were 18% off, which passes (rev-vdW-DF2 was 29% off, and misses). The 20 prefactors of desorption were 1.5 decades off, mostly too high, which only just passes, but is no better than guessing one value for all. The 16 free-energy barriers to a first reaction on metals were 26% off, mostly too low, which misses (rev-vdW-DF2 was 26% off, mostly too low, and misses). The 14 free-energy barriers to a layer's decomposition on metals were 51% off, mostly too high, which misses, and is no better than guessing one value for all (rev-vdW-DF2 was 50% off, and misses). The worst was four times too high, in a perfect layer that left its fragments no free site, and 3 more layers gave no value. The 10 chances that a precursor reacts at a collision were 4.2 decades off, too high in 8, which misses, and is no better than guessing one value for all (rev-vdW-DF2 was 4.0 decades off, too high in 8, and misses). About half of those references are our estimates from the dose that saturates a face, whereas the calculation is for its best site. The 12 chances that H₂ or CH₄ reacts at a collision with a metal were 1.6 decades off, too high in 12, which passes (rev-vdW-DF2 was 1.0 decades off, too high in 10, and passes). The 43 full layers' densities were 27% off, which misses. On metals the outcome was right for 42 of 43 molecules that react on heating, and 18 of 27 that leave whole, which misses. Another 5 of its slowest cases hadn't ended. No rate was checked for a precursor of Mo, Ru or Hf, on a native oxide, or for any precursor on a layer. These are calculated steps on ideal slabs, and no forecast of whether or where a film grows, even where the methods agree. A rule that we built on such steps called 22 of 50 published cases of selective deposition rightly (44%), where always saying “no selectivity” gets 25."], "members": [{"member": "AsH₃ [arsine]", "note": "AsH₃ → AsH₂* + H*. Scissions were searched for within a row of dimers. One across the trough between two rows is given only if a pose fell that way, and its top might be lower, as one molecule's was by 0.25 eV.", "r²SCAN+rVV10": 0.41, "rev-vdW-DF2": 0.43, "optB88-vdW": 0.47, "HSE06-D3(BJ)": 0.5}, {"member": "BCl₃ [boron trichloride]", "note": "BCl₃ → BCl₂* + Cl*. Another proposed path, which might be lower, came to nothing in DFT. Its saddle is very loose, or another motion's. The bound molecule has a bond far longer than in the gas (B–Cl, by 25%), so it's only loosely called whole. Scissions were searched for within a row of dimers. One across the trough between two rows is given only if a pose fell that way, and its top might be lower, as one molecule's was by 0.25 eV.", "r²SCAN+rVV10": 0.17, "rev-vdW-DF2": 0.08, "optB88-vdW": 0.09, "HSE06-D3(BJ)": 0.1}, {"member": "B₂H₆ [diborane]", "note": "B₂H₆ → B₂H₅* + H*. Scissions were searched for within a row of dimers. One across the trough between two rows is given only if a pose fell that way, and its top might be lower, as one molecule's was by 0.25 eV.", "r²SCAN+rVV10": 0.55, "rev-vdW-DF2": 0.62, "optB88-vdW": 0.7, "HSE06-D3(BJ)": 0.64}, {"member": "GeCl₄ [germanium tetrachloride]", "note": "GeCl₄ → GeCl₃* + Cl*. Scissions were searched for within a row of dimers. One across the trough between two rows is given only if a pose fell that way, and its top might be lower, as one molecule's was by 0.25 eV.", "r²SCAN+rVV10": 0.21, "rev-vdW-DF2": 0.2, "optB88-vdW": 0.23, "HSE06-D3(BJ)": 0.26}, {"member": "GeH₄ [germane]", "note": "GeH₄ → GeH₃* + H*. Another proposed path, which might be lower, came to nothing in DFT. Scissions were searched for within a row of dimers. One across the trough between two rows is given only if a pose fell that way, and its top might be lower, as one molecule's was by 0.25 eV.", "r²SCAN+rVV10": 0.63, "rev-vdW-DF2": 0.59, "optB88-vdW": 0.61, "HSE06-D3(BJ)": 0.74}, {"member": "Ge₂H₆ [digermane]", "note": "Ge₂H₆ → GeH₂(GeH₃)* + H*. Scissions were searched for within a row of dimers. One across the trough between two rows is given only if a pose fell that way, and its top might be lower, as one molecule's was by 0.25 eV.", "r²SCAN+rVV10": 0.45, "rev-vdW-DF2": 0.49, "optB88-vdW": 0.54, "HSE06-D3(BJ)": 0.63}, {"member": "PCl₃ [phosphorus trichloride]", "note": "PCl₃ → PCl₂* + Cl*. Scissions were searched for within a row of dimers. One across the trough between two rows is given only if a pose fell that way, and its top might be lower, as one molecule's was by 0.25 eV.", "r²SCAN+rVV10": 0.38, "rev-vdW-DF2": 0.18, "optB88-vdW": 0.16, "HSE06-D3(BJ)": 0.42}, {"member": "PH₂(tBu) [(tert-butyl)phosphine]", "note": "PH₂(tBu) → PH(tBu)* + H*. Scissions were searched for within a row of dimers. One across the trough between two rows is given only if a pose fell that way, and its top might be lower, as one molecule's was by 0.25 eV.", "r²SCAN+rVV10": 0.88, "rev-vdW-DF2": 0.89, "optB88-vdW": 0.95, "HSE06-D3(BJ)": 1.01}, {"member": "PH₃ [phosphine]", "note": "PH₃ → PH₂* + H*. Scissions were searched for within a row of dimers. One across the trough between two rows is given only if a pose fell that way, and its top might be lower, as one molecule's was by 0.25 eV.", "r²SCAN+rVV10": 0.62, "rev-vdW-DF2": 0.64, "optB88-vdW": 0.68, "HSE06-D3(BJ)": 0.73}, {"member": "SiCl₄ [silicon tetrachloride]", "note": "SiCl₄ → SiCl₃* + Cl*. Another proposed path, which might be lower, came to nothing in DFT. Scissions were searched for within a row of dimers. One across the trough between two rows is given only if a pose fell that way, and its top might be lower, as one molecule's was by 0.25 eV.", "r²SCAN+rVV10": 0.44, "rev-vdW-DF2": 0.45, "optB88-vdW": 0.5, "HSE06-D3(BJ)": 0.48}, {"member": "SiHCl₃ [trichlorosilane]", "note": "SiHCl₃ → SiHCl₂* + Cl*. Scissions were searched for within a row of dimers. One across the trough between two rows is given only if a pose fell that way, and its top might be lower, as one molecule's was by 0.25 eV.", "r²SCAN+rVV10": 0.44, "rev-vdW-DF2": 0.42, "optB88-vdW": 0.46, "HSE06-D3(BJ)": 0.49}, {"member": "SiH₃Me [methylsilane]", "note": "SiH₃Me → SiH₂Me* + H*. Scissions were searched for within a row of dimers. One across the trough between two rows is given only if a pose fell that way, and its top might be lower, as one molecule's was by 0.25 eV.", "r²SCAN+rVV10": 0.61, "rev-vdW-DF2": 0.71, "optB88-vdW": 0.78, "HSE06-D3(BJ)": 0.71}, {"member": "SiH₄ [silane]", "note": "SiH₄ → SiH₃* + H*. Scissions were searched for within a row of dimers. One across the trough between two rows is given only if a pose fell that way, and its top might be lower, as one molecule's was by 0.25 eV.", "r²SCAN+rVV10": 0.56, "rev-vdW-DF2": 0.67, "optB88-vdW": 0.74, "HSE06-D3(BJ)": 0.68}, {"member": "Si₃H₈ [trisilane]", "note": "Si₃H₈ → SiH(SiH₃)₂* + H*. Scissions were searched for within a row of dimers. One across the trough between two rows is given only if a pose fell that way, and its top might be lower, as one molecule's was by 0.25 eV.", "r²SCAN+rVV10": 0.49, "rev-vdW-DF2": 0.51, "optB88-vdW": 0.56, "HSE06-D3(BJ)": 0.66}]}, {"quantity": "the fastest reaction's effective free-energy barrier G at 250 °C and 10 Pa, in eV, such that its rate for a site is (kT/h) exp(−G/kT)", "methods_and_checks": ["Plane-wave PAW DFT on slabs in the DFT code. Learned potentials proposed the structures, r²SCAN+rVV10 converged them, and any other method is a single point on those. Energies have no zero-point terms. The fastest of the searched reactions is taken for each member, by transition-state theory at 250 °C and 10 Pa, so its sort can change along the series. No rate can exceed the gas's collisions with a site. A star marks what is bound to the surface, and an amorphous face is one small patch, whose sites may not be typical. A product can fall back until its by-product leaves, or until a further step uses it up, which is assumed to take a second. An H atom that splits off an arriving molecule on a metal is assumed not to return. This method's transition states missed our check against measurements: r²SCAN+rVV10 put 18 of 19, mostly of small molecules on silicon and metals, lower against the gas than experiments do, and was off by 0.38 eV on average (76% of their mean size, or 3.7 decades in a rate at 250 °C), and rev-vdW-DF2 by 0.30 eV (59%). A second check judged r²SCAN+rVV10's mean errors by pass marks that we fixed beforehand. Its measurements are mostly of small molecules, and its desorptions mostly of weakly bound ones, near 200 K. The 55 free-energy barriers to desorption from metals were 22% off, mostly too high, which passes, but is no better than guessing one value for all (rev-vdW-DF2 was 30% off, mostly too low, and misses). Without Au and Ag r²SCAN+rVV10's error is 32%, which would miss. The 31 on bare oxides and graphite were 18% off, which passes (rev-vdW-DF2 was 29% off, and misses). The 20 prefactors of desorption were 1.5 decades off, mostly too high, which only just passes, but is no better than guessing one value for all. The 16 free-energy barriers to a first reaction on metals were 26% off, mostly too low, which misses (rev-vdW-DF2 was 26% off, mostly too low, and misses). The 14 free-energy barriers to a layer's decomposition on metals were 51% off, mostly too high, which misses, and is no better than guessing one value for all (rev-vdW-DF2 was 50% off, and misses). The worst was four times too high, in a perfect layer that left its fragments no free site, and 3 more layers gave no value. The 10 chances that a precursor reacts at a collision were 4.2 decades off, too high in 8, which misses, and is no better than guessing one value for all (rev-vdW-DF2 was 4.0 decades off, too high in 8, and misses). About half of those references are our estimates from the dose that saturates a face, whereas the calculation is for its best site. The 12 chances that H₂ or CH₄ reacts at a collision with a metal were 1.6 decades off, too high in 12, which passes (rev-vdW-DF2 was 1.0 decades off, too high in 10, and passes). The 43 full layers' densities were 27% off, which misses. On metals the outcome was right for 42 of 43 molecules that react on heating, and 18 of 27 that leave whole, which misses. Another 5 of its slowest cases hadn't ended. No rate was checked for a precursor of Mo, Ru or Hf, on a native oxide, or for any precursor on a layer. These are calculated steps on ideal slabs, and no forecast of whether or where a film grows, even where the methods agree. A rule that we built on such steps called 22 of 50 published cases of selective deposition rightly (44%), where always saying “no selectivity” gets 25."], "members": [{"member": "AsH₃ [arsine]", "note": "AsH₃ → AsH₂* + H*. No value is given, since a reaction is crossed far faster than any lasts, so that the rate would rest on what happens next. Scissions were searched for within a row of dimers. One across the trough between two rows is given only if a pose fell that way, and its top might be lower, as one molecule's was by 0.25 eV."}, {"member": "BCl₃ [boron trichloride]", "note": "BCl₃ → BCl₂* + Cl*. Another proposed path, which might be lower, came to nothing in DFT. Its saddle is very loose, or another motion's. No value is given, since a reaction is crossed far faster than any lasts, so that the rate would rest on what happens next. The bound molecule has a bond far longer than in the gas (B–Cl, by 25%), so it's only loosely called whole. Scissions were searched for within a row of dimers. One across the trough between two rows is given only if a pose fell that way, and its top might be lower, as one molecule's was by 0.25 eV."}, {"member": "B₂H₆ [diborane]", "note": "B₂H₆ → B₂H₅* + H*. In r²SCAN+rVV10 that rate is 10^0.1 s⁻¹. Scissions were searched for within a row of dimers. One across the trough between two rows is given only if a pose fell that way, and its top might be lower, as one molecule's was by 0.25 eV.", "r²SCAN+rVV10": 1.34, "rev-vdW-DF2": 1.63, "optB88-vdW": 1.62, "HSE06-D3(BJ)": 1.34}, {"member": "GeCl₄ [germanium tetrachloride]", "note": "GeCl₄ → GeCl₃* + Cl*. In r²SCAN+rVV10 that rate is 10^2.1 s⁻¹. Scissions were searched for within a row of dimers. One across the trough between two rows is given only if a pose fell that way, and its top might be lower, as one molecule's was by 0.25 eV.", "r²SCAN+rVV10": 1.13, "rev-vdW-DF2": 1.18, "optB88-vdW": 1.06, "HSE06-D3(BJ)": 1.0}, {"member": "GeH₄ [germane]", "note": "GeH₄ → GeH₃* + H*. Another proposed path, which might be lower, came to nothing in DFT. In r²SCAN+rVV10 that rate is 10^-0.4 s⁻¹. Scissions were searched for within a row of dimers. One across the trough between two rows is given only if a pose fell that way, and its top might be lower, as one molecule's was by 0.25 eV.", "r²SCAN+rVV10": 1.4, "rev-vdW-DF2": 1.48, "optB88-vdW": 1.44, "HSE06-D3(BJ)": 1.4}, {"member": "Ge₂H₆ [digermane]", "note": "Ge₂H₆ → GeH₂(GeH₃)* + H*. In r²SCAN+rVV10 that rate is 10^1.6 s⁻¹. Scissions were searched for within a row of dimers. One across the trough between two rows is given only if a pose fell that way, and its top might be lower, as one molecule's was by 0.25 eV.", "r²SCAN+rVV10": 1.19, "rev-vdW-DF2": 1.38, "optB88-vdW": 1.32, "HSE06-D3(BJ)": 1.18}, {"member": "PCl₃ [phosphorus trichloride]", "note": "PCl₃ → PCl₂* + Cl*. In r²SCAN+rVV10 that rate is 10^4.2 s⁻¹. Scissions were searched for within a row of dimers. One across the trough between two rows is given only if a pose fell that way, and its top might be lower, as one molecule's was by 0.25 eV.", "r²SCAN+rVV10": 0.92, "rev-vdW-DF2": 0.92, "optB88-vdW": 0.91, "HSE06-D3(BJ)": 0.91}, {"member": "PH₂(tBu) [(tert-butyl)phosphine]", "note": "PH₂(tBu) → PH(tBu)* + H*. No value is given, since a reaction is crossed far faster than any lasts, so that the rate would rest on what happens next. Scissions were searched for within a row of dimers. One across the trough between two rows is given only if a pose fell that way, and its top might be lower, as one molecule's was by 0.25 eV."}, {"member": "PH₃ [phosphine]", "note": "PH₃ → PH₂* + H*. No value is given, since a reaction is crossed far faster than any lasts, so that the rate would rest on what happens next. Scissions were searched for within a row of dimers. One across the trough between two rows is given only if a pose fell that way, and its top might be lower, as one molecule's was by 0.25 eV."}, {"member": "SiCl₄ [silicon tetrachloride]", "note": "SiCl₄ → SiCl₃* + Cl*. Another proposed path, which might be lower, came to nothing in DFT. In r²SCAN+rVV10 that rate is 10^-0.5 s⁻¹. Scissions were searched for within a row of dimers. One across the trough between two rows is given only if a pose fell that way, and its top might be lower, as one molecule's was by 0.25 eV.", "r²SCAN+rVV10": 1.4, "rev-vdW-DF2": 1.46, "optB88-vdW": 1.37, "HSE06-D3(BJ)": 1.24}, {"member": "SiHCl₃ [trichlorosilane]", "note": "SiHCl₃ → SiHCl₂* + Cl*. In r²SCAN+rVV10 that rate is 10^-0.2 s⁻¹. Scissions were searched for within a row of dimers. One across the trough between two rows is given only if a pose fell that way, and its top might be lower, as one molecule's was by 0.25 eV.", "r²SCAN+rVV10": 1.37, "rev-vdW-DF2": 1.44, "optB88-vdW": 1.35, "HSE06-D3(BJ)": 1.22}, {"member": "SiH₃Me [methylsilane]", "note": "SiH₃Me → SiH₂Me* + H*. In r²SCAN+rVV10 that rate is 10^0.1 s⁻¹. Scissions were searched for within a row of dimers. One across the trough between two rows is given only if a pose fell that way, and its top might be lower, as one molecule's was by 0.25 eV.", "r²SCAN+rVV10": 1.35, "rev-vdW-DF2": 1.56, "optB88-vdW": 1.57, "HSE06-D3(BJ)": 1.34}, {"member": "SiH₄ [silane]", "note": "SiH₄ → SiH₃* + H*. In r²SCAN+rVV10 that rate is 10^0.2 s⁻¹. Scissions were searched for within a row of dimers. One across the trough between two rows is given only if a pose fell that way, and its top might be lower, as one molecule's was by 0.25 eV.", "r²SCAN+rVV10": 1.33, "rev-vdW-DF2": 1.53, "optB88-vdW": 1.55, "HSE06-D3(BJ)": 1.34}, {"member": "Si₃H₈ [trisilane]", "note": "Si₃H₈ → SiH(SiH₃)₂* + H*. In r²SCAN+rVV10 that rate is 10^1.8 s⁻¹. Scissions were searched for within a row of dimers. One across the trough between two rows is given only if a pose fell that way, and its top might be lower, as one molecule's was by 0.25 eV.", "r²SCAN+rVV10": 1.16, "rev-vdW-DF2": 1.37, "optB88-vdW": 1.34, "HSE06-D3(BJ)": 1.02}]}]}